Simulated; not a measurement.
{"formula": "PbZr(BO3)2", "space_group": "R-3c", "property": "electric field gradients and quadrupole couplings", "method": {"name": "r²SCAN", "program": "dft", "known_error": "In our tests on 74 crystals, 83 quadrupole couplings of various elements lay typically 10% from the measured ones, and within 25% four times in five, though small ones can be far off."}, "notes": ["The gradients are for atoms at rest. Vzz is the tensor's principal value of largest size. A coupling is the size of eQVzz/h, for the isotope's tabulated quadrupole moment Q (Stone, IAEA, INDC(NDS)-0833, 2021).", "Spin–orbit coupling is left out, which can move the gradients at and beside Pb. In our tests it moved some heavy elements' by next to nothing, and Bi's in Bi₂Se₃ by over half.", "We haven't compared a gradient at Pb with measurement, so the known error doesn't cover it.", "The remaining notes are on the crystal's structure and ground state.", "The gap in r²SCAN is typically 20 to 30% too narrow, by our tests.", "With spin–orbit coupling a gap in r²SCAN is usually too narrow, so it needn't be nearer the real one than the gap without."], "caution": "Some of these results are doubtful; see the notes after them.", "values": {"sites": {"Pb": {"Vzz_1e21_V_per_m2": -7.72, "asymmetry": 0.0}, "Zr": {"Vzz_1e21_V_per_m2": -1.67, "asymmetry": 0.0, "isotope": "91Zr", "quadrupole_coupling_size_MHz": 7.1, "highest_NQR_line_MHz": 2.13}, "B": {"Vzz_1e21_V_per_m2": 2.71, "asymmetry": 0.0, "Vzz_axis": "along c", "isotope": "11B", "quadrupole_coupling_size_MHz": 2.66, "highest_NQR_line_MHz": 1.33}, "O": {"Vzz_1e21_V_per_m2": -5.1, "asymmetry": 0.96, "isotope": "17O", "quadrupole_coupling_size_MHz": 3.16, "highest_NQR_line_MHz": 0.841}}}, "structure": {"cell": {"a": 5.066, "c": 33.637}, "sites": [["Pb", "6a", 0, 0, 0.25], ["Zr", "6b", 0, 0, 0], ["B", "12c", 0, 0, 0.1303], ["O", "36f", 0.0375, 0.4296, 0.2965]], "relaxed_in": "r²SCAN", "starting_structure": "a calculated one from the Open Quantum Materials Database"}, "ground_state": {"method": "r²SCAN", "program": "dft", "energy_above_hull_meV_per_atom": 10, "magnetic_order": "none"}, "notes_on_the_results": {"notes": ["By Löwdin's projections, B's p orbital along the axis of Vzz holds 0.52 electrons, and the two across it 0.64 each on average. These counts move charge from anions to cations, so they compare only between sites with like neighbours, and to about 0.03 electron. In our tests an imbalance of under 0.2 electron followed the gradient poorly.", "Where the asymmetry is near 1, Vzz's sign and axis say little."]}, "run_times": {"this_property": ["r²SCAN single point with electric field gradients (20 atoms, 200 k-points): 11 s on 4 vCPUs (AMD EPYC).", "r²SCAN single point (20 atoms, 200 k-points): 14 s on 4 vCPUs (Intel Xeon).", "Together these used 1.7 vCPU-minutes."]}}